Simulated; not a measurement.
{"formula": "BaSrSn6", "space_group": "R-3m", "property": "Mössbauer parameters", "of": {"nucleus": "119Sn"}, "method": {"name": "r²SCAN", "program": "dft", "known_error": "In our tests its isomer shifts missed 27 measured ones by 0.12 mm/s on average, and its splittings were typically a quarter off, and too large for tin(II)."}, "notes": ["The parameters are for atoms at rest. Velocities are for the γ ray of 23.87 keV. The splitting has the sign of eQVzz, for the excited level's tabulated quadrupole moment Q of −132 mb (Stone, IAEA, INDC(NDS)-0833, 2021). A site's number counts its element's sites in the structure's order.", "The isomer shift is against CaSnO₃ or SnO₂, from the density at the nucleus by a straight line that is fitted to the measured shifts of 27 sites. How well it ranks similar crystals hasn't been tested.", "Spin–orbit coupling is left out, which can move the gradients at and beside Sn. In our tests it moved some heavy elements' by next to nothing, and Bi's in Bi₂Se₃ by over half.", "The remaining notes are on the crystal's structure and ground state.", "r²SCAN puts grey tin, the reference for Sn, about 0.1 eV per atom too far below white tin, the metal (against the real difference in Mehl et al., arXiv:2010.07168). So a metal's formation energy can be about 0.1 eV too high for each Sn atom, as our fit to measured intermetallics also finds, with a wide scatter. That changes its energy above the hull only where elemental Sn is a competing phase."], "caution": "The crystal's structure or ground state is in some doubt; see the notes after the results.", "values": {"sites": {"Sn1": {"isomer_shift_mm_per_s": 2.46, "quadrupole_splitting_mm_per_s": -0.54, "Vzz_1e21_V_per_m2": 6.34, "asymmetry": 0.37, "Vzz_axis": "along c"}, "Sn2": {"isomer_shift_mm_per_s": 2.6, "quadrupole_splitting_mm_per_s": -0.96, "Vzz_1e21_V_per_m2": 11.5, "asymmetry": 0.2, "Vzz_axis": "at 56° to its shortest bond (to Sn)"}}, "mean_isomer_shift_mm_per_s": 2.53}, "structure": {"cell": {"a": 7.192, "c": 32.967}, "sites": [["Ba", "6c", 0, 0, 0.2084], ["Sr", "6c", 0, 0, 0.3648], ["Sn", "18h", 0.1389, 0.8611, 0.9561], ["Sn", "18h", 0.1464, 0.8536, 0.5433]], "relaxed_in": "r²SCAN", "starting_structure": "a calculated one, made by putting other elements into a structure from the Materials Project or the Crystallography Open Database and relaxing it with the learned potential PET-OMat"}, "ground_state": {"method": "r²SCAN", "program": "dft", "energy_above_hull_meV_per_atom": 69, "magnetic_order": "none"}, "notes_on_the_results": {"notes": ["By Löwdin's projections, Sn1's valence shell holds 1.50 s and 2.52 p electrons, of which the p orbital along the axis of Vzz holds 0.80 electrons, and the two across it 0.86 each on average; Sn2's valence shell holds 1.55 s and 2.46 p electrons, of which the p orbital along the axis of Vzz holds 0.73 electrons, and the two across it 0.87 each on average. These counts move charge from anions to cations, so they compare only between sites with like neighbours, and to about 0.03 electron. In our tests an imbalance of under 0.2 electron followed the gradient poorly. In a few test crystals an s electron was worth about +3.6 mm/s of shift, and a p electron −0.4.", "The remaining notes are on the crystal's structure and ground state.", "Started from a learned potential's guess instead, DFT relaxes the crystal into another form, with space group R-3m and 31.62 Å³ per atom, which is 5 meV per atom lower.", "Another structure of this formula, one from Alexandria in space group P-6m2, lies 13 meV per atom below the crystal."]}, "run_times": {"this_property": ["r²SCAN single point with electric field gradients, 2 runs (16 atoms): 13 s (196 k-points) and 16 s (392 k-points) on 16 vCPUs (Intel Xeon).", "r²SCAN single point (16 atoms, 196 k-points): 15 s on 16 vCPUs (Intel Xeon).", "Together these used 12 vCPU-minutes."]}}